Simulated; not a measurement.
{"formula": "Rh4Si3As", "space_group": "Pm", "property": "optical response and colour of a metal", "method": {"name": "r²SCAN", "program": "dft", "known_error": "In our tests on 21 metals, its reflectance near 633 nm missed the measured one by 4 percentage points in the median, but by 19 to 28 in copper, TiN and AuAl₂, and in an earlier test by 38 in VN."}, "notes": ["The spectrum is that of independent particles, without local fields or spin–orbit coupling. The free electrons' damping isn't calculated, but taken as 0.1 eV. The transitions between bands are smeared by 0.1 eV, and their lifetimes, which would smooth peaks and dips, are left out.", "A reflectance is a flat surface's at normal incidence, and the colour is that of its mirror reflection in daylight. They and ε are means over polarisations. The film is free-standing and has that mean ε, and the sunlight is AM1.5G. The sphere is far smaller than the wavelength, and a value for a range is a mean over photon energy.", "The lowest plasmon is taken as the first energy at which ε₁ rises through zero with an ε₂ under 2, or under 5 if that zero is sharp. The strongest peak of energy loss can lie far higher. Over 8 eV ε₁ often grazes zero, so the plasmon can be many eV wide, and another zero could have counted. Its energy hasn't been tested against measurement."], "values": {"unscreened_plasma_energy_of_free_electrons_eV": 3.41, "least_unscreened_plasma_energy_over_polarisations_eV": 1.66, "polarisation_of_plasmon_and_onset": "in the direction in which the crystal conducts best", "lowest_plasmon_eV": 20.95, "interband_onset_eV": null, "reflectance_percent": {"450 nm": 48, "550 nm": 48, "633 nm": 46, "650 nm": 45}, "permittivity_at_633_nm": {"ε1": 18, "ε2": 16}, "interband_ε2": {"0.5 eV": 9.3, "0.75 eV": 7.7, "1 eV": 7.3, "1.25 eV": 6.7, "1.5 eV": 9.2, "2 eV": 16, "3 eV": 17, "5 eV": 11}, "colour_CIELAB": {"L*": 75, "a*": -1, "b*": -1, "C*": 1}, "sunlight_absorbed_by_an_opaque_piece_percent": 54, "daylight_through_a_10_nm_film_percent": 22, "width_of_hyperbolic_range_eV": 0.48, "absorption_of_a_small_sphere_in_water_um2_per_um3": {"400 to 700 nm": 8.6, "700 to 1350 nm": 4.3}, "mean_interband_ε2_from_800_to_2500_nm": 7.7}, "structure": {"cell": {"a": 5.501, "b": 3.333, "c": 6.219, "beta": 90.12}, "sites": [["Rh", "1a", 0, 0, 0], ["Rh", "1a", 0.4958, 0, 0.9009], ["Rh", "1b", 0.5001, 0.5, 0.4899], ["Rh", "1b", 1.002, 0.5, 0.3968], ["Si", "1a", 0.1943, 0, 0.6205], ["Si", "1a", 0.6804, 0, 0.2623], ["Si", "1b", 0.3186, 0.5, 0.1284], ["As", "1b", 0.821, 0.5, 0.7649]], "relaxed_in": "r²SCAN", "starting_structure": "a calculated one from the Open Quantum Materials Database"}, "ground_state": {"method": "r²SCAN", "program": "dft", "energy_above_hull_meV_per_atom": 22, "magnetic_order": "none"}, "notes_on_the_results": {"notes": ["The free electrons' plasma energy is 3.41 eV (5.2 along b, 2.4 along c and 1.7 along a). The plasmon is given for light polarised in the direction in which the crystal conducts best. That polarisation's ε₁ first rises through zero at 1.18 eV, but with an ε₂ of 6.4 that is too damped to count as a plasmon. The lowest zero that is sharp, or has little loss, is the plasmon at 20.95 eV.", "Up to 8 eV, the mean ε₂ of the transitions between bands has a local peak of 19 at 2.4 eV. For light polarised in the direction in which the crystal conducts best, the ε₂ of the transitions between bands is already over 1 at 0.3 eV, the lowest energy that is looked at, so no onset is given. A clear window, in which it stays under 1 just above the plasmon, is looked for only where the plasmon lies under 5 eV.", "At 633 nm, depending on the polarisation, the reflectance runs from 42 to 52%, a contrast of 9 points by the unrounded values.", "Between 0.5 and 5 eV, a small sphere of it in water absorbs with its most prominent peak at 1.12 eV, where its cross-section for each volume is 7.0 μm² per μm³ and ε is −2.5 + 6.8i for the polarisation that absorbs most. By 5 eV that cross-section has risen further, to 35. The sphere's plasmon needs ε₁ near −3.5 and a small ε₂.", "From 0.52 eV to 1.00 eV the crystal is hyperbolic: ε₁ is negative for one polarisation and positive for another, and in both larger in size than ε₂. The loss matters least at 0.83 eV, where ε is −20 + 9.8i along b and 14 + 6.9i at 25° from a. Its lower end is set by the positive ε₁, and just beyond it ε is 6.6 + 7.2i at 3° from a. Its upper end is set by the negative ε₁, and just beyond it ε is −7.5 + 7.8i along b."]}, "run_times": {"this_property": ["r²SCAN single point with independent-particle optics (8 atoms, 512 k-points, 105 bands, k·p interpolation between the k-points): 71 s on 4 vCPUs (AMD EPYC)."]}}